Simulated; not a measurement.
{"formula": "FeNi4Pt7", "space_group": "P-1", "property": "relaxed structure and formation energy", "method": {"name": "r²SCAN", "program": "dft", "known_error": "On magnetic metals in our tests, it missed measured formation enthalpies by 0.08 eV per atom and volumes by 2% on average. Its competing phases and elements may have used any of our builds. Put on one zero, their energies agreed within 0.13 meV per atom in nine of ten, but about one magnetic run in fifty ended in another state."}, "notes": ["A learned potential took the relaxation's first steps, and DFT finished it. No distortion of lower symmetry was looked for, except any that an order of spins or orbitals brings, so the crystal may be unstable against one.", "The values with spin–orbit coupling rest on a further run, with no atom moved and the spins started along c. All the others leave it out.", "The hull is built from a list of measured and predicted phases of these elements, in the same method. Most of those were relaxed by a learned potential and then loosely by DFT, which in a few left the potential's cell as it was.", "In our tests the cohesive energies of 22 transition metals missed by 0.4 eV per atom on average, and a compound carries its elements' errors in proportion.", "The states at the Fermi level are averaged over about 0.1 eV.", "A label such as Ni1 counts that element's sites, in the structure's order.", "The formation energy is relative to ferromagnetic bcc Fe, ferromagnetic fcc Ni and fcc Pt.", "Our list of phases has no other structure of this formula, so none was compared.", "r²SCAN puts the magnetic metals Cr, Fe and Co too low in energy beside many of their compounds, so one that has been made can seem unstable, most of all where that element is among its competing phases. In our tests, the formation energies of CoSb, Co₂P, Zr₂Co, HfCo₂, FeGe, FeSi and Cr₃Si lay about 0.1 to 0.2 eV per atom above measured ones, but those of Pt's alloys with Cr or Fe (CrPt₃, FePt, FePt₃ and Fe₃Pt) lay about as far below.", "r²SCAN can give a metal moments that are too large, or that the real one lacks, and can choose the wrong order."], "values": {"formation_energy_eV_per_atom": -0.139, "energy_above_hull_meV_per_atom": 59, "cohesive_energy_eV_per_atom": 5.39, "band_gap_eV": 0.0, "states_at_fermi_level_per_eV_per_atom": 0.82, "unenhanced_sommerfeld_coefficient_mJ_per_K2_per_mol_of_atoms": 1.92, "density_g_per_cm3": 16.72, "volume_Å3_per_atom": 13.71, "magnetic_order": "ferromagnetic", "kind_of_order_is_decided_in_this_method": true, "net_moment_μB_per_formula_unit": 9.27, "formation_energy_with_spin_orbit_eV_per_atom": -0.13, "band_gap_with_spin_orbit_eV": 0.0, "states_at_fermi_level_with_spin_orbit_per_eV_per_atom": 0.87, "dimensions_of_bonding": 3, "is_polar": false, "nearest_neighbours_Å": {"Ni–Pt": 2.6, "Pt–Pt": 2.61, "Fe–Pt": 2.63}, "neighbours": {"Fe": "10 Pt at 2.63 to 2.76 Å and 2 Ni at 2.72 Å [cuboctahedron]", "Ni1": "9 Pt at 2.60 to 2.74 Å and 3 Ni (1 at 2.64, 1 at 2.70 and 1 at 2.76 Å) [cuboctahedron]", "Ni2": "8 Pt at 2.63 to 2.70 Å, 3 Ni (1 at 2.63, 1 at 2.64 and 1 at 2.76 Å) and 1 Fe at 2.72 Å [cuboctahedron]", "Pt1": "6 Pt (2 at 2.68, 2 at 2.70 and 2 at 2.72 Å), 2 Fe at 2.68 Å and 4 Ni (2 at 2.69 and 2 at 2.70 Å) [cuboctahedron]", "Pt2 and Pt3": "5 Pt at 2.61 to 2.75 Å, 6 Ni at 2.60 to 2.74 Å and 1 Fe at 2.66 to 2.70 Å [cuboctahedron]", "Pt4": "3 Ni (1 at 2.63, 1 at 2.67 and 1 at 2.72 Å), 2 Fe at 2.63 and 2.76 Å and 7 Pt at 2.68 to 2.75 Å [cuboctahedron]"}, "lowest_mixture_of_other_formulas": [{"formula": "NiPt", "space_group": "P4/mmm", "share_of_atoms": 0.5, "formation_energy_eV_per_atom": -0.132, "structure_is_from": "the Materials Project"}, {"formula": "FeNiPt4", "space_group": "Cmmm", "share_of_atoms": 0.5, "formation_energy_eV_per_atom": -0.264, "structure_is_by_analogy": true}], "energy_above_that_mixture_meV_per_atom": 59}, "structure": {"cell": {"a": 4.684, "b": 5.358, "c": 7.102, "alpha": 77.45, "beta": 71.28, "gamma": 88.96}, "sites": [["Fe", "1a", 0, 0, 0], ["Ni", "2i", 0.1707, 0.4159, 0.336], ["Ni", "2i", 0.3386, 0.8347, 0.6651], ["Pt", "1c", 0, 0.5, 0], ["Pt", "2i", 0.1618, 0.9175, 0.3404], ["Pt", "2i", 0.3231, 0.3334, 0.665], ["Pt", "2i", 0.4904, 0.7504, 0.9982]], "relaxed_in": "r²SCAN", "before_relaxation": {"source": "a calculated one from the Alexandria database", "space_group": "P-1", "cell": {"a": 4.717, "b": 5.405, "c": 7.149, "alpha": 77.93, "beta": 71.28, "gamma": 89.21}, "sites": [["Fe", "1a", 0, 0, 0], ["Ni", "2i", 0.1692, 0.4164, 0.336], ["Ni", "2i", 0.3369, 0.8339, 0.6664], ["Pt", "1c", 0, 0.5, 0], ["Pt", "2i", 0.1636, 0.9182, 0.3392], ["Pt", "2i", 0.3243, 0.3332, 0.6645], ["Pt", "2i", 0.4932, 0.7509, 0.9973]]}}, "run_times": {"relaxation_and_ground_state": ["The learned potential PET-OMat, first guess at the structure, which DFT may not use (12 atoms): 10 s on 4 vCPUs (AMD EPYC).", "r²SCAN single point (12 atoms, 72 k-points, spin-polarised): 36 s on 4 vCPUs (AMD EPYC).", "r²SCAN single point, 18 runs: from 12 s (12 atoms, 280 k-points, light settings) to 2.1 min (24 atoms, 288 k-points, spin-polarised) on 16 vCPUs, summing to 17 min.", "r²SCAN relaxation, 4 runs (spin-polarised): from 46 s (12 atoms, 240 k-points, 5 steps) to 1.8 min (24 atoms, 128 k-points, 7 steps) on 16 vCPUs, summing to 5.1 min.", "r²SCAN single point with band energies, 2 runs (12 atoms, 540 k-points, bands at 290 k-points, spin-polarised): 68 to 74 s each on 16 vCPUs (AMD EPYC).", "r²SCAN single point with density of states (12 atoms, 128 k-points, 1,024-point k-mesh for the density of states, spin-polarised): 39 s on 16 vCPUs (AMD EPYC).", "r²SCAN+SOC single point with density of states (12 atoms, 128 k-points, 1,024-point k-mesh for the density of states): 4.5 min on 16 vCPUs (AMD EPYC).", "Together these used 7.8 vCPU-hours."]}}